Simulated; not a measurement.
{"formula": "Ba2CdAmO6", "space_group": "Fm-3m", "property": "electric field gradients and quadrupole couplings", "method": {"name": "r²SCAN", "program": "dft", "known_error": "In our tests on 74 crystals, none a known magnet or with a U, 83 quadrupole couplings lay typically 10% from the measured ones, but small ones can be far off, and in four salts with nearly degenerate d orbitals Fe's Mössbauer splittings were mostly 1.6 to 3 times too large."}, "notes": ["The gradients are for atoms at rest. Vzz is the tensor's principal value of largest size. A coupling is the size of eQVzz/h, for the isotope's tabulated quadrupole moment Q (Stone, IAEA, INDC(NDS)-0833, 2021).", "Spin–orbit coupling is left out, which can move the gradients at and beside Am. In our tests it moved some heavy elements' by next to nothing, and Bi's in Bi₂Se₃ by over half.", "The remaining notes are on the crystal's structure and ground state.", "Nearly all the compounds of Am from which the hull is built are copies of like elements' compounds, so a missing competing phase is likelier than usual.", "A partly filled 5f shell has several states in r²SCAN, and a calculation can end in one that is up to 0.1 eV per atom above the lowest, with another gap and another ranking of the magnetic orders. In our tests against measurement, r²SCAN bound trivalent americium too weakly, by about 0.8 eV for each Am atom, and tetravalent by 0.4. So it can make americium divalent where it really isn't.", "r²SCAN puts the filled 5f levels of americium too high and the empty ones too low, so the real gap may be much wider than r²SCAN's, as it was by 1.5 to 2 eV in our tests of three dioxides.", "With spin–orbit coupling a gap in r²SCAN is usually too narrow, so it needn't be nearer the real one than the gap without.", "r²SCAN can choose the wrong magnetic order, or give one to a crystal that really has none."], "caution": "The crystal's structure or ground state is in some doubt; see the notes after the results.", "structure": {"cell": {"a": 8.578}, "sites": [["Ba", "8c", 0.25, 0.25, 0.25], ["Cd", "4a", 0, 0, 0], ["Am", "4b", 0.5, 0.5, 0.5], ["O", "24e", 0.2607, 0, 0]], "relaxed_in": "r²SCAN", "starting_structure": "a guess, made by putting other elements into another crystal's structure, with its cell estimated from like compounds, by learned potentials and a fit to DFT's volumes"}, "values": {"sites": {"Ba": {"Vzz_1e21_V_per_m2": 1.3, "asymmetry": 0.0, "isotope": "137Ba", "quadrupole_coupling_size_MHz": 7.44, "highest_NQR_line_MHz": 3.72}, "Cd": {"Vzz_1e21_V_per_m2": -4.54, "asymmetry": 0.0}, "Am": {"Vzz_1e21_V_per_m2": null}, "O": {"Vzz_1e21_V_per_m2": 6.69, "asymmetry": 0.0, "Vzz_axis": "along ⟨100⟩ (along its bonds to Am and Cd)", "isotope": "17O", "quadrupole_coupling_size_MHz": 4.14, "highest_NQR_line_MHz": 1.24}}}, "ground_state": {"method": "r²SCAN", "program": "dft", "energy_above_hull_meV_per_atom": 0, "magnetic_order": "antiferromagnetic"}, "notes_on_the_results": {"notes": ["In 10²¹ V/m², Vzz comes out as −11.4 (asymmetry 0.00) at Am. That isn't given as a value, since the f shell may be partly filled, and this calculation can't be relied on for which of its orbitals are filled.", "Among the atoms of O, Vzz lies along 3 different directions.", "By Löwdin's projections, O's p orbital along the axis of Vzz holds 1.54 electrons, and the two across it 1.70 each on average. These counts move charge from anions to cations, so they compare only between sites with like neighbours, and to about 0.03 electron. In our tests an imbalance of under 0.2 electron followed the gradient poorly.", "The gradients are those of the magnetic state, whose order, uneven filling of the orbitals or slight distortion can give a site a gradient or an asymmetry that the structure's symmetry forbids. Where it makes a site's atoms differ, the largest is given. Vzz runs from +5.98 to +6.69 at O. An NQR line leaves out the hyperfine field of that order, which would split it.", "The remaining notes are on the crystal's structure and ground state.", "The ground state's moments on americium are the spins alone, without the orbital moments that spin–orbit coupling brings. The real moments on americium, and their order, may be quite different, or they may vanish.", "A distortion to a lower symmetry strains the crystal by up to 0.7% and shifts atoms by up to 0.05 Å, which is averaged out in the structure that is given."]}, "run_times": {"this_property": ["r²SCAN single point with electric field gradients (20 atoms, 108 k-points, spin-polarised): 1.8 min on 4 vCPUs (Intel Xeon).", "r²SCAN single point (20 atoms, 108 k-points, spin-polarised): 93 s on 4 vCPUs (Intel Xeon).", "Together these used 13 vCPU-minutes."]}}